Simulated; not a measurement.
{"formula": "MgCd3Te4", "space_group": "Amm2", "property": "point defect", "of": {"defect": "F on Te's site", "site": ["Te", "2b", 0.5, 0, 0.1212]}, "method": {"name": "HSE06 supercell at one k-point, with the atoms held where r²SCAN+rVV10 left them after a search in PBEsol, and corrected for its size", "program": "VASP 6.6.1, with our DFT code for the band gap and the permittivities, and pydefect 0.10.1 for the correction", "known_error": "Twenty donors' levels were 0.13 eV from measured ones on average, but the eight deeper than 0.1 eV were 0.3 off and the worst 1.2."}, "notes": ["Only the nearest neighbours are listed, so longer bonds may be left out.", "The remaining notes are on the crystal's structure and ground state.", "The gap in r²SCAN+rVV10 is typically 20 to 30% too narrow, by our tests.", "With spin–orbit coupling a gap in r²SCAN+rVV10 is usually too narrow, so it needn't be nearer the real one than the gap without."], "values": {"host_band_gap_eV": 1.92, "stable_charges": [1, -1], "transition_levels": [{"charges": "+1/-1", "above_valence_band_eV": 1.52, "below_conduction_band_eV": 0.4}]}, "structure": {"cell": {"a": 4.596, "b": 9.184, "c": 12.992}, "sites": [["Mg", "2a", 0, 0, 0], ["Cd", "2a", 0, 0, 0.498], ["Cd", "4e", 0.5, 0.2488, 0.249], ["Te", "2b", 0.5, 0, 0.1212], ["Te", "2b", 0.5, 0, 0.6239], ["Te", "4d", 0, 0.247, 0.8752]], "relaxed_in": "r²SCAN+rVV10", "starting_structure": "a calculated one, made by putting other elements into a structure from the Materials Project or the Crystallography Open Database and relaxing it with the learned potential PET-OMat"}, "ground_state": {"method": "r²SCAN+rVV10", "program": "our DFT code", "energy_above_hull_meV_per_atom": 2, "magnetic_order": "none"}, "notes_on_the_results": {"notes": ["Charges from +1 to −1 were calculated, in a supercell of 48 atoms whose images lie 12.2 Å apart. There, at one mean-value k-point, away from Γ, VASP relaxed eleven defect structures with PBEsol, and then, with r²SCAN+rVV10, the best at each charge that the defect held. A relaxation stops, often at its first step in the second functional, once it is predicted to gain under 4 meV more in the first or 8 meV in the second, and that gain is counted. One that runs out of steps may have up to 50 meV left. The size correction (after Kumagai and Oba) uses a static permittivity of 9.5. Of three sites it is on the one that is lowest at a charge of +1, by 0.68 and 1.79 eV in PBEsol. Its other charges were started only there, and on another site its levels may differ.", "VASP then ran HSE06 on four of the defect's structures and on the perfect cell, with the atoms held. Those are the states that were stable in r²SCAN or might become so, and the hybrid hasn't tested any other charge. The valence-band top is the perfect cell's highest level, moved by r²SCAN's step from its k-point to the true top, and the gap of 1.9 eV is HSE06's by our DFT code. These values leave out spin–orbit coupling, which narrows the ground state's gap by 0.25 eV.", "As the Fermi level rises through the gap, the defect's charge goes from +1 to −1. (+1/−1) lies 1.52 eV above the valence-band top and 0.40 eV below the conduction-band bottom. It takes more than one electron at once (negative U), and there the charge 0 lies 0.38 eV higher by a hydrogen-like estimate.", "Counting from the valence-band top, the study from r²SCAN+rVV10's energies, in the same gap, has (+1/−1) at 1.30 eV.", "At a charge of +1, it has 2 Mg at 1.92 Å, where Te had 2 Mg at 2.79 Å and 2 Cd at 2.82 Å (of which 2 Cd are now 4.32 to 4.50 Å away), and lies 1.1 Å off the site, and 2 Cd atoms have moved 0.8 to 0.9 Å away from the defect's site. At a charge of −1, it has 2 Mg at 1.91 Å, where Te had 2 Mg at 2.79 Å and 2 Cd at 2.82 Å (of which 2 Cd are now 3.49 Å away), and lies 1.5 Å off the site, and 2 Cd atoms have moved 0.9 Å towards the defect's site."]}, "run_times": {"this_property": ["Our DFT code, r²SCAN single point, 2 runs (8 atoms): 6 s (32 k-points) and 13 s (128 k-points) on 4 vCPUs (AMD EPYC).", "Our DFT code, r²SCAN single point with band energies, 3 runs (8 atoms): from 6 s (32 k-points, bands at 10 k-points) to 23 s (32 k-points, bands at 63 k-points) on 4 vCPUs, summing to 42 s.", "Our DFT code, HSE06 single point with band energies (8 atoms, 45 k-points, bands at 1 k-point): 48 s on 16 vCPUs (AMD EPYC).", "Our DFT code, r²SCAN DFPT Γ-point phonons, permittivity and Born charges with their ground state (8 atoms, 54 k-points, 250-point k-mesh for the density and further k-points of its own for the field's response): 3.9 min on 4 vCPUs (AMD EPYC 9R45).", "pydefect, finite-size charge corrections, 15 runs: 2 to 3 s each on 4 vCPUs, summing to 34 s.", "Its runs, timed or not, include those on the perfect crystal, and the semilocal search for the defect's structures."]}}